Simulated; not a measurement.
{"formula": "Ag2Mo3O9(SeO3)", "space_group": "P2_1/c", "property": "electric field gradients and quadrupole couplings", "method": {"name": "r²SCAN", "program": "dft", "known_error": "In our tests on 74 crystals, 83 quadrupole couplings of various elements lay typically 10% from the measured ones, and within 25% four times in five, though small ones can be far off."}, "notes": ["The gradients are for atoms at rest. Vzz is the tensor's principal value of largest size. A coupling is the size of eQVzz/h, for the isotope's tabulated quadrupole moment Q (Stone, IAEA, INDC(NDS)-0833, 2021). A site's number counts its element's sites in the structure's order.", "The remaining notes are on the crystal's structure and ground state.", "r²SCAN puts Cu's and Ag's filled d levels too high, so such a compound's gap is typically 0.8 to 1.5 eV too narrow, and can close."], "caution": "Some of these results are doubtful; see the notes after them.", "structure": {"cell": {"a": 7.346, "b": 11.058, "c": 13.04, "beta": 108.07}, "sites": [["Ag", "4e", 0.2173, 0.1016, 0.3083], ["Ag", "4e", 0.2542, 0.0715, 0.8183], ["Mo", "4e", 0.2045, 0.2471, 0.0573], ["Mo", "4e", 0.2038, 0.582, 0.0717], ["Mo", "4e", 0.2126, 0.5826, 0.5598], ["Se", "4e", 0.1544, 0.693, 0.8088], ["O", "4e", 0.0728, 0.2316, 0.6891], ["O", "4e", 0.087, 0.5952, 0.7014], ["O", "4e", 0.1137, 0.0801, 0.0545], ["O", "4e", 0.1238, 0.7482, 0.5388], ["O", "4e", 0.1335, 0.0828, 0.533], ["O", "4e", 0.1288, 0.5828, 0.1858], ["O", "4e", 0.2177, 0.5873, 0.9095], ["O", "4e", 0.2688, 0.235, 0.9405], ["O", "4e", 0.2844, 0.575, 0.4466], ["O", "4e", 0.4158, 0.2447, 0.1567], ["O", "4e", 0.4268, 0.5815, 0.6599], ["O", "4e", 0.4457, 0.5836, 0.125]], "relaxed_in": "r²SCAN", "starting_structure": "a calculated one from the Materials Project"}, "values": {"sites": {"Ag1": {"Vzz_1e21_V_per_m2": 6.43, "asymmetry": 0.44}, "Ag2": {"Vzz_1e21_V_per_m2": -5.28, "asymmetry": 0.81}, "Mo1": {"Vzz_1e21_V_per_m2": 6.48, "asymmetry": 0.83, "isotope": "95Mo", "quadrupole_coupling_size_MHz": 3.45, "highest_NQR_line_MHz": 0.937}, "Mo2": {"Vzz_1e21_V_per_m2": -8.82, "asymmetry": 0.94, "isotope": "95Mo", "quadrupole_coupling_size_MHz": 4.69, "highest_NQR_line_MHz": 1.25}, "Mo3": {"Vzz_1e21_V_per_m2": 7.83, "asymmetry": 0.05, "isotope": "95Mo", "quadrupole_coupling_size_MHz": 4.17, "highest_NQR_line_MHz": 1.25}, "Se": {"Vzz_1e21_V_per_m2": -34.0, "asymmetry": 0.18}, "O1": {"Vzz_1e21_V_per_m2": 13.0, "asymmetry": 0.17, "Vzz_axis": "towards a neighbouring Se", "isotope": "17O", "quadrupole_coupling_size_MHz": 8.05, "highest_NQR_line_MHz": 2.4}, "O2": {"Vzz_1e21_V_per_m2": 13.7, "asymmetry": 0.09, "Vzz_axis": "towards a neighbouring Se", "isotope": "17O", "quadrupole_coupling_size_MHz": 8.5, "highest_NQR_line_MHz": 2.55}, "O3": {"Vzz_1e21_V_per_m2": 5.91, "asymmetry": 0.55, "Vzz_axis": "along b", "isotope": "17O", "quadrupole_coupling_size_MHz": 3.66, "highest_NQR_line_MHz": 1.04}, "O4": {"Vzz_1e21_V_per_m2": 6.58, "asymmetry": 0.93, "Vzz_axis": "along b", "isotope": "17O", "quadrupole_coupling_size_MHz": 4.07, "highest_NQR_line_MHz": 1.09}, "O5": {"Vzz_1e21_V_per_m2": 6.43, "asymmetry": 0.71, "Vzz_axis": "along b", "isotope": "17O", "quadrupole_coupling_size_MHz": 3.98, "highest_NQR_line_MHz": 1.11}, "O6": {"Vzz_1e21_V_per_m2": 4.64, "asymmetry": 0.16, "Vzz_axis": "at 78° to its shortest bond (to Mo)", "isotope": "17O", "quadrupole_coupling_size_MHz": 2.87, "highest_NQR_line_MHz": 0.857}, "O7": {"Vzz_1e21_V_per_m2": 13.4, "asymmetry": 0.47, "Vzz_axis": "towards a neighbouring Se", "isotope": "17O", "quadrupole_coupling_size_MHz": 8.32, "highest_NQR_line_MHz": 2.4}, "O8": {"Vzz_1e21_V_per_m2": 5.37, "asymmetry": 0.5, "Vzz_axis": "along b", "isotope": "17O", "quadrupole_coupling_size_MHz": 3.33, "highest_NQR_line_MHz": 0.954}, "O9": {"Vzz_1e21_V_per_m2": 4.91, "asymmetry": 0.26, "Vzz_axis": "at 76° to its shortest bond (to Mo)", "isotope": "17O", "quadrupole_coupling_size_MHz": 3.04, "highest_NQR_line_MHz": 0.899}, "O10": {"Vzz_1e21_V_per_m2": 4.97, "asymmetry": 0.01, "Vzz_axis": "at 89° to its shortest bond (to Mo)", "isotope": "17O", "quadrupole_coupling_size_MHz": 3.08, "highest_NQR_line_MHz": 0.923}, "O11": {"Vzz_1e21_V_per_m2": -3.37, "asymmetry": 0.97, "Vzz_axis": "at 70° to its shortest bond (to Mo)", "isotope": "17O", "quadrupole_coupling_size_MHz": 2.09, "highest_NQR_line_MHz": 0.555}, "O12": {"Vzz_1e21_V_per_m2": -3.89, "asymmetry": 0.92, "Vzz_axis": "along c", "isotope": "17O", "quadrupole_coupling_size_MHz": 2.41, "highest_NQR_line_MHz": 0.646}}}, "ground_state": {"method": "r²SCAN", "program": "dft", "energy_above_hull_meV_per_atom": 5, "magnetic_order": "none"}, "notes_on_the_results": {"notes": ["By Löwdin's projections, O1's p orbital along the axis of Vzz holds 1.42 electrons, and the two across it 1.79 each on average; O2's p orbital along the axis of Vzz holds 1.40 electrons, and the two across it 1.79 each on average; O7's p orbital along the axis of Vzz holds 1.41 electrons, and the two across it 1.78 each on average. These counts move charge from anions to cations, so they compare only between sites with like neighbours, and to about 0.03 electron. In our tests such counts followed large changes of a gradient, but not always those of about 10%.", "Where the asymmetry is near 1, Vzz's sign and axis say little."]}, "run_times": {"this_property": ["r²SCAN single point with electric field gradients (72 atoms, 40 k-points): 46 s on 16 vCPUs (AMD EPYC).", "r²SCAN single point (72 atoms, 40 k-points): 1.9 min on 16 vCPUs (AMD EPYC).", "Together these used 43 vCPU-minutes."]}}